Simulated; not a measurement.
{"formula": "Rb2KGdI6", "space_group": "C2", "property": "band gap", "method": {"name": "HSE06, without phonons or spin–orbit coupling, but for the values that name the coupling", "program": "dft", "known_error": "In our tests on ten ionic halides to which it gave 4 to 6 eV, HSE06 was 1.1 to 2.6 eV narrower than the measured band gap."}, "notes": ["The least direct gap is taken within one spin.", "That is with the moments along c, and is only an estimate, since a magnet's band edges may be other states in the two methods.", "Coordinates of k are in the reciprocal axes of the conventional cell.", "The remaining notes are on the crystal's structure and ground state.", "r²SCAN+rVV10 can choose the wrong magnetic order, or give one to a crystal that really has none."], "caution": "The crystal's structure or ground state is in some doubt; see the notes after the results.", "values": {"band_gap_eV": 4.19, "gap_type": "indirect", "valence_top_at": "Γ", "conduction_bottom_at": "zone-boundary point k = (0, 1, 0)", "least_direct_gap_eV": 4.33, "least_direct_gap_at": "zone-boundary point k = (0, 1, 0)", "band_gap_with_spin_orbit_eV": 3.78}, "structure": {"cell": {"a": 8.869, "b": 14.78, "c": 8.007, "beta": 112.22}, "sites": [["Rb", "2a", 0, 0, 0], ["Rb", "2a", 0, 0.3247, 0], ["K", "2b", 0, 0.8459, 0.5], ["Gd", "2a", 0, 0.6588, 0], ["I", "4c", 0.1962, 0.6604, 0.7573], ["I", "4c", 0.2268, 0.8048, 0.2409], ["I", "4c", 0.2294, 0.5154, 0.2475]], "relaxed_in": "r²SCAN+rVV10", "starting_structure": "a calculated one, made by putting other elements into a structure from the Materials Project or the Crystallography Open Database and relaxing it with the learned potential PET-OMat"}, "ground_state": {"method": "r²SCAN+rVV10", "program": "dft", "energy_above_hull_meV_per_atom": 57, "band_gap_eV": 2.67, "band_gap_with_spin_orbit_eV": 2.26, "magnetic_order": "ferromagnetic", "kind_of_order_is_decided_in_this_method": false}, "notes_on_the_results": {"notes": ["Both edges belong to the majority spin.", "The gap with spin–orbit coupling is HSE06's, less the 0.41 eV that the coupling takes from the gap in r²SCAN+rVV10 on this structure.", "The remaining notes are on the crystal's structure and ground state.", "The magnetic order is undecided, since the lowest states are too close to rank with confidence. The spins lie 8.0 Å or more apart and hardly couple, so they would be paramagnetic at all but the lowest temperatures."]}, "run_times": {"this_property": ["HSE06 single point with band energies (10 atoms, 20 k-points, bands at 4 k-points, spin-polarised): 41 s on 16 vCPUs (AMD EPYC)."]}}